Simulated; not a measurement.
{"formula": "TlAlGeS3", "space_group": "P2_1/m", "property": "point defect", "of": {"defect": "Mn on Ge's site"}, "method": {"name": "r²SCAN supercell at one k-point, searched from several starting structures in PBEsol, corrected for its size, and set against HSE06's band edges", "program": "VASP 6.6.1, with our DFT code for the band edges and the permittivity, and pydefect 0.10.1 for the correction", "known_error": "Twenty-nine levels of Ti to Cu, nearly all in tetrahedral semiconductors, were 0.2 eV from measured ones on average, but both in gaps of over 3.5 eV were 0.8 too high; formation energies were 0.5 eV off for Schottky and Frenkel pairs, nearly all in halides, and a like calculation of neutral oxygen vacancies was 0.8 eV off."}, "notes": ["Charges from +3 to −3 were calculated, in a supercell of 48 atoms whose images lie 10.5 Å apart. There, at one mean-value k-point, away from Γ, VASP relaxed 40 defect structures with PBEsol, and then, with r²SCAN, the best at each charge that the defect held. A relaxation stops, often at its first step in the second functional, once it is predicted to gain under 4 meV more in the first or 8 meV in the second, and that gain is counted. One that runs out of steps may have up to 50 meV left. The size correction (after Kumagai and Oba) uses a static permittivity of 14 to 29 by axis.", "The remaining notes are on the crystal's structure and ground state.", "With spin–orbit coupling a gap in r²SCAN is usually too narrow, so it needn't be nearer the real one than the gap without."], "caution": "Some of these results are doubtful; see the notes after them.", "structure": {"cell": {"a": 8.073, "b": 3.593, "c": 10.081, "beta": 110.19}, "sites": [["Tl", "2e", 0.2228, 0.25, 0.2556], ["Al", "2e", 0.6257, 0.25, 0.1481], ["Ge", "2e", 0.1456, 0.25, 0.5592], ["S", "2e", 0.152, 0.25, 0.7917], ["S", "2e", 0.5937, 0.25, 0.9055], ["S", "2e", 0.6422, 0.25, 0.3962]], "relaxed_in": "r²SCAN", "starting_structure": "a calculated one from the Open Quantum Materials Database"}, "values": {"host_band_gap_eV": 1.11, "stable_charges": [0, -2], "further_charges_may_be_stable": true, "transition_levels": [{"charges": "0/-2", "above_valence_band_eV": 0.76, "below_conduction_band_eV": 0.35}], "formation_energy_with_fermi_level_at_valence_band_top_eV": {"+2": 1.52, "0": 0.62, "-1": 1.43, "-2": 2.14, "-3": 3.35}, "formation_energy_with_fermi_level_in_mid_gap_eV": 0.62, "growth_for_these_energies": {"favours_the_defect": "most", "chemical_potentials_from_elements_at_0_K_eV": {"Mn": -1.63, "Ge": 0.0}, "in_equilibrium_with": ["the phases into which the crystal would decompose, in its place", "elemental Ge", "solid Tl₃Al₇S₁₂ from the Materials Project", "solid TlAlS₂ from the Materials Project", "solid Tl₂Ge₂S₅ from the Materials Project", "solid MnS from the Materials Project"]}, "unpaired_electrons": {"0": 5, "-2": 5}, "capture_of_a_carrier": {"charge_before": -2, "captures": "hole", "zero_phonon_line_eV": 0.71, "relaxation_energy_eV": 0.35, "mean_phonon_energy_meV": 19, "huang_rhys_factor": 18.4, "classical_barrier_to_nonradiative_capture_eV": 0.09, "emission_peak_if_radiative_eV": 0.36, "emission_width_at_300_K_eV": 0.32}}, "ground_state": {"method": "r²SCAN", "program": "our DFT code", "energy_above_hull_meV_per_atom": 59, "magnetic_order": "none"}, "notes_on_the_results": {"notes": ["Aligned by the mean electrostatic potential, HSE06's valence-band top lies 0.13 eV below r²SCAN's, and its conduction-band bottom 0.08 eV above r²SCAN's, whose gap is 0.90 eV with the supercell's settings. These values leave out spin–orbit coupling, which narrows the ground state's gap by 0.20 eV. Unless it is said below, a deep level stays put while those edges move, so its depth changes by that edge's shift.", "The level (0/−2) takes more than one electron at once, but there the charge −1 lies 0.05 eV higher, so near that a negative U isn't shown. No positive state was found to be stable in the gap (though the crossing (+2/0) lies only 0.45 eV inside the valence band).", "At a charge of 0, with five unpaired electrons and 95% of the atoms' spin on one Mn, it has 3 S at 2.36 to 2.43 Å and 2 Ge at 2.86 Å, where Ge had 3 S at 2.33 to 2.42 Å and 2 Ge at 2.87 Å. At a charge of −2, with five unpaired electrons and 92% of the atoms' spin on one Mn, it has 3 S at 2.39 Å and 2 Ge at 2.63 Å, where Ge had 3 S at 2.33 to 2.42 Å.", "These energies put the crystal 59 meV per atom above its competing phases of other formulas, so it is taken as level with them, which narrows the chemical potentials' range or fixes them.", "At a charge of −2 the defect can capture a hole from the valence-band top, which frees 0.71 eV. The atoms then move, by 6.7 amu^½ Å in mass-weighted distance, and give 0.35 eV to phonons, so the emission peaks at 0.36 eV. Of that relaxation, 0.06 eV is the correction for the cell's size, mostly for the ions' polarisation beyond it. The motion and its forces are only those within the cell. By the forces that set off that motion, the phonons' mean energy is 19 meV, and so the Huang–Rhys factor is 18. That makes the band 0.19 eV wide at half its height in the cold, and 0.32 eV at 300 K. The two states' parabolas cross 0.09 eV up, which is the classical barrier to capture without light. Any error in HSE06's gap passes into these energies. This capture is at the level (−1/−2), 0.71 eV above the valence-band top and 0.40 eV below the conduction-band bottom. That isn't among the levels above, since the state at a charge of −1 misses being stable by 0.05 eV where it comes nearest. In that state, with four unpaired electrons and 90% of the atoms' spin on one Mn, it has 3 S at 2.37 to 2.41 Å and 2 Ge at 2.71 Å, where Ge had 3 S at 2.33 to 2.42 Å and 2 Ge at 2.87 Å. Stiff modes rule the phonons' mean energy, so the Huang–Rhys factor is a lower bound. This isn't the light of a transition within Mn's own d or f shells, which wasn't calculated. In our tests in GaN, this method's emission peaks were 0.15 to 0.9 eV too low.", "Where Mn has a partly filled d or f shell, its levels are less sure, since r²SCAN misplaces such a shell. At a charge of +1 a state with four unpaired electrons lay lowest in PBEsol, but had some of its charge in a band. So the one that was kept, with two unpaired electrons, may be an excited state, and that charge more stable than it seems. At a charge of +2 a state with five unpaired electrons lay lowest in PBEsol, but had some of its charge in a band. So the one that was kept, with three unpaired electrons, may be an excited state, and that charge more stable than it seems.", "With the Fermi level at the valence-band top, the formation energy is 2.54 eV at a charge of +3 and 1.91 eV at +1. By these runs those charges are never stable, and in a larger cell the defect may not keep them.", "Elemental Mn is taken as antiferromagnetic, body-centred cubic δ-Mn. That came out below α-Mn, the real form at room temperature, in the collinear magnetic orders that we calculated. With the Fermi level less than 0.04 eV below the conduction-band bottom its energy is below zero, so it would form until it had pushed the Fermi level back. No growth is in equilibrium with so unstable a crystal. Its own atoms' chemical potentials are on average 0.06 eV higher than those that are used, and one element's may be many times that, which would shift the formation energies, but not the levels.", "At a charge of +2, where it isn't stable, the last carriers may be the band's own, which only so small a cell holds near the defect. Only the nearest neighbours are listed, so longer bonds may be left out.", "The remaining notes are on the crystal's structure and ground state.", "Without spin–orbit coupling, a narrow gap in r²SCAN of a compound of Sb, Te, Hg or Tl can be too wide as well as too narrow."]}, "run_times": {"this_property": ["Our DFT code, r²SCAN single point, 2 runs (12 atoms): 10 s (40 k-points) and 19 s (144 k-points) on 4 vCPUs (Intel Xeon).", "Our DFT code, HSE06 single point with band energies (12 atoms, 70 k-points, bands at 5 k-points): 5.9 min on 16 vCPUs (Intel Xeon).", "Our DFT code, r²SCAN single point with band energies (12 atoms, 70 k-points, bands at 4 k-points): 11 s on 4 vCPUs (Intel Xeon).", "Our DFT code, r²SCAN DFPT Γ-point phonons, permittivity and Born charges with their ground state (12 atoms, 72 k-points, further k-points of its own for the field's response): 58 s on 16 vCPUs (AMD EPYC).", "Our DFT code, r²SCAN DFPT Γ-point phonons with their ground state (12 atoms, 336 k-points): 74 s on 16 vCPUs (Intel Xeon).", "pydefect, finite-size charge corrections, 46 runs: 1 to 3 s each on 4 vCPUs, summing to 93 s.", "Its runs, timed or not, include those on the perfect crystal, and any on an element, but not those behind its hull of competing phases."]}}